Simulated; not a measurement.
{"formula": "Cu3Au3Ga2", "space_group": "R32", "property": "plasma frequency and Fermi velocity", "method": {"name": "r²SCAN", "program": "The DFT code and BoltzTraP2 26.3.1", "known_error": "In our tests on 28 metals, its plasma frequencies missed the measured ones by 13% in the median and were mostly too high, most of all in the magnets Fe and FeSn, at 1.7 and 2.6 times the measured."}, "notes": ["BoltzTraP2 interpolated the bands from 213 irreducible k-points. The sums over the Fermi surface are at 300 K, without spin–orbit coupling. The plasma frequency is Drude's, unscreened. All electrons are taken to have one mean free path λ, which isn't calculated. Correlations that make electrons heavier are left out."], "values": {"plasma_frequency_eV": 6.11, "rms_fermi_velocity_1e5_m_per_s": 9.26, "resistivity_times_mean_free_path_1e-16_ohm_m2": 12.6, "lowest_plasma_frequency_eV": 6.08, "highest_plasma_frequency_eV": 6.13, "resistivity_times_mean_free_path_along_best_axis_1e-16_ohm_m2": 12.6, "resistivity_times_mean_free_path_along_worst_axis_1e-16_ohm_m2": 12.8}, "structure": {"cell": {"a": 6.9, "c": 8.722}, "sites": [["Cu", "9d", 0.2234, 0, 0], ["Au", "9e", 0.7471, 0, 0.5], ["Ga", "6c", 0, 0, 0.2517]], "relaxed_in": "r²SCAN", "starting_structure": "a calculated one from the Alexandria database"}, "ground_state": {"method": "r²SCAN", "program": "dft", "energy_above_hull_meV_per_atom": 85, "magnetic_order": "none"}, "notes_on_the_results": {"notes": ["The plasma frequency is 6.13 eV in the ab plane and 6.08 along c, with a root mean square of 6.11. On their own k-mesh, these sums have 0.25 states per eV and atom at the Fermi level.", "The resistivity times λ is 12.6 × 10⁻¹⁶ Ω m² in the ab plane and 12.8 along c, with a harmonic mean of 12.6."]}, "run_times": {"this_property": ["r²SCAN single point with band energies (8 atoms, 500 k-points, bands at 88 k-points): 23 s on 4 vCPUs (AMD EPYC).", "r²SCAN single point with band energies, 2 runs (8 atoms, 500 k-points): 12 s (bands at 213 k-points) and 19 s (bands at 320 k-points) on 16 vCPUs (AMD EPYC).", "BoltzTraP2, band interpolation and Boltzmann transport, 2 runs (8 atoms, 4 bands): 11 s (88 irreducible k-points) and 12 s (213 irreducible k-points) on 4 vCPUs (AMD EPYC).", "Together these used 11 vCPU-minutes."]}}